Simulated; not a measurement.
{"formula": "Ba2Cu3As4", "space_group": "Ibam", "property": "optical response and colour of a metal", "method": {"name": "r²SCAN", "program": "dft", "known_error": "In our tests on 21 metals, its reflectance near 633 nm missed the measured one by 4 percentage points in the median, but by 19 to 28 in copper, TiN and AuAl₂, and in an earlier test by 38 in VN."}, "notes": ["The spectrum is that of independent particles, without local fields or spin–orbit coupling. The free electrons' damping isn't calculated, but taken as 0.1 eV. The transitions between bands are smeared by 0.1 eV, and their lifetimes, which would smooth peaks and dips, are left out.", "A reflectance is a flat surface's at normal incidence, and the colour is that of its mirror reflection in daylight. They and ε are means over polarisations. The film is free-standing and has that mean ε, and the sunlight is AM1.5G. The sphere is far smaller than the wavelength, and a value for a range is a mean over photon energy.", "r²SCAN puts the filled d bands of Cu too high, so any transitions from them begin too low, in a true metal by some tenths of an eV.", "The lowest plasmon is taken as the first energy at which ε₁ rises through zero with an ε₂ under 2, or under 5 if that zero is sharp. The strongest peak of energy loss can lie far higher. Over 8 eV ε₁ often grazes zero, so the plasmon can be many eV wide, and another zero could have counted. Its energy hasn't been tested against measurement."], "values": {"unscreened_plasma_energy_of_free_electrons_eV": 2.64, "least_unscreened_plasma_energy_over_polarisations_eV": 2.2, "polarisation_of_plasmon_and_onset": "along c", "lowest_plasmon_eV": 12.82, "interband_onset_eV": null, "reflectance_percent": {"450 nm": 42, "550 nm": 43, "633 nm": 41, "650 nm": 40}, "permittivity_at_633_nm": {"ε1": 10, "ε2": 15}, "interband_ε2": {"0.5 eV": 11, "0.75 eV": 8.7, "1 eV": 9.5, "1.25 eV": 8.5, "1.5 eV": 9.6, "2 eV": 15, "3 eV": 11, "5 eV": 8.7}, "colour_CIELAB": {"L*": 71, "a*": -2, "b*": 0, "C*": 2}, "sunlight_absorbed_by_an_opaque_piece_percent": 60, "daylight_through_a_10_nm_film_percent": 30, "width_of_hyperbolic_range_eV": 0.0, "absorption_of_a_small_sphere_in_water_um2_per_um3": {"400 to 700 nm": 12, "700 to 1350 nm": 5.3}, "mean_interband_ε2_from_800_to_2500_nm": 9.1}, "structure": {"cell": {"a": 9.872, "b": 12.673, "c": 6.389}, "sites": [["Ba", "8j", 0.2087, 0.3872, 0], ["Cu", "4a", 0, 0, 0.25], ["Cu", "8g", 0, 0.2233, 0.25], ["As", "8j", 0.1231, 0.6569, 0], ["As", "8j", 0.1265, 0.1187, 0]], "relaxed_in": "r²SCAN", "starting_structure": "a guess, made by putting other elements into another crystal's structure, and relaxing or resizing it with learned potentials"}, "ground_state": {"method": "r²SCAN", "program": "dft", "energy_above_hull_meV_per_atom": 0, "magnetic_order": "none"}, "notes_on_the_results": {"notes": ["The free electrons' plasma energy is 2.64 eV (2.8 along a, 2.2 along b and 2.9 along c). The plasmon is given for light polarised along c, where the crystal conducts best. That polarisation's ε₁ first rises through zero at 0.93 eV, but with an ε₂ of 6.3 that is too damped to count as a plasmon. The lowest zero that is sharp, or has little loss, is the plasmon at 12.82 eV.", "Up to 8 eV, the mean ε₂ of the transitions between bands has a local peak of 15 at 2.1 eV. For light polarised along c, the ε₂ of the transitions between bands is already over 1 at 0.3 eV, the lowest energy that is looked at, so no onset is given. A clear window, in which it stays under 1 just above the plasmon, is looked for only where the plasmon lies under 5 eV.", "At 633 nm, by axis, ε is 14 + 27i along a, 9.1 + 8.5i along b and 8.5 + 7.9i along c. Depending on the polarisation, it reflects 54% along a, 34% along b and 33% along c, a contrast of 21 points.", "Between 0.5 and 5 eV, a small sphere of it in water absorbs with its most prominent peak at 3.46 eV, where its cross-section for each volume is 34 μm² per μm³ and ε is −1.5 + 6.1i for the polarisation that absorbs most. By 5 eV that cross-section has risen further, to 50. The sphere's plasmon needs ε₁ near −3.5 and a small ε₂.", "From 2.24 eV to 3.57 eV, ε₁ is negative for one polarisation and positive for another, and that is the widest of several such stretches. But to count as hyperbolic it has to be larger in size than ε₂ in both, and no such range is 0.05 eV wide. Within that stretch it comes nearest at 2.80 eV, where ε is −4.8 + 13i along a, 7.9 + 9.0i along b and 7.7 + 10i along c."]}, "run_times": {"this_property": ["r²SCAN single point with independent-particle optics (18 atoms, 192 k-points, 96-point k-mesh for the optics, 271 bands, k·p interpolation between the k-points): 82 s on 16 vCPUs (AMD EPYC)."]}}